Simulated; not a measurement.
{"formula": "Zn2SiO4", "space_group": "Pnma", "property": "phonon spectrum", "method": {"name": "harmonic phonons by finite displacements in r²SCAN", "program": "The DFT code for the forces and phonopy 4.13 for the interpolation, with our own scripts for the force constants and sums", "known_error": "In our tests of r²SCAN on insulators without moments, the highest optical frequency at Γ, without any longitudinal shift, was typically 1.3% from the measured one (91 crystals) and the entropy at 298 K 1.2% (62), with nine in ten within about 6 and 4%, but one soft polar mode was 30% too low."}, "notes": ["The force constants are from frozen waves at 9 distinct wavevectors, on a superlattice that is at least 16 Å across.", "The LO–TO splitting is from Born charges and ε∞ found by perturbation theory with r²SCAN.", "The optical frequencies at Γ are without the shift of the longitudinal modes.", "The sums over the modes are given whether or not the crystal survives to each temperature, and leave out anharmonicity and thermal expansion.", "An instability between the calculated wavevectors could be missed, as could a weak one to a uniform strain.", "The Debye temperature is that of a Debye spectrum with the same mean frequency, and can lie far from the usual one, which rests on the sound waves.", "The dispersion's lines are in the reciprocal axes of the conventional cell, and run from Γ up to the wave that doubles the primitive cell. A point with * is interpolated, which is least sure for the lowest branches, and can make a real mode imaginary. At ζ = 0 the longitudinal modes have their shift for that direction.", "Wavevectors q are in the reciprocal axes of the conventional cell.", "The remaining notes are on the crystal's structure and ground state.", "The measured crystal that matches it was made under high pressure, and may be only metastable at normal pressure.", "A real form can lie above another if it is made at high pressure or temperature. DFT can also misrank two forms, as r²SCAN puts rutile above anatase, and hcp Co above bcc.", "The gap in r²SCAN is typically 20 to 30% too narrow, by our tests."], "caution": "The crystal's structure or ground state is in some doubt; see the notes after the results.", "structure": {"cell": {"a": 10.279, "b": 6.657, "c": 5.064}, "sites": [["Zn", "8d", 0.156, 0.0004, 0.1755], ["Si", "4c", 0.4079, 0.25, 0.1767], ["O", "4c", 0.0606, 0.25, 0.2383], ["O", "4c", 0.3878, 0.25, 0.8567], ["O", "8d", 0.1629, 0.5497, 0.795]], "relaxed_in": "r²SCAN", "starting_structure": "a measured one from the Crystallography Open Database"}, "values": {"has_imaginary_modes": false, "highest_frequency_cm-1": 1031, "optical_frequencies_at_gamma_cm-1": [68, 75, 82, 92, 106, 108, 110, 128, 128, 129, 132, 138, 153, 158, 158, 167, 168, 173, 178, 178, 188, 204, 209, 217, 221, 229, 232, 233, 248, 250, 252, 265, 269, 346, 350, 354, 358, 366, 367, 378, 380, 380, 383, 383, 389, 438, 454, 464, 466, 466, 469, 478, 502, 545, 546, 553, 561, 565, 570, 572, 584, 584, 603, 627, 629, 857, 858, 862, 862, 888, 895, 903, 906, 912, 917, 925, 932, 940, 943, 947, 1026], "highest_longitudinal_frequency_at_gamma_cm-1": 1031, "frequencies_at_zone_boundary_cm-1": {"q = (1/2, 0, 0)": [40, 40, 50, 50, 87, 87, 93, 93, 120, 120, 128, 128, 133, 133, 137, 137, 149, 149, 167, 167, 172, 172, 182, 182, 207, 207, 219, 219, 237, 237, 245, 245, 252, 252, 275, 275, 353, 353, 361, 361, 374, 374, 378, 378, 382, 382, 389, 389, 442, 442, 468, 468, 476, 476, 486, 486, 545, 545, 558, 558, 567, 567, 584, 584, 601, 601, 628, 628, 858, 858, 862, 862, 891, 891, 905, 905, 918, 918, 928, 928, 943, 943, 1027, 1027], "q = (0, 1/2, 0)": [74, 74, 78, 78, 82, 82, 88, 88, 130, 130, 133, 133, 140, 140, 151, 151, 160, 160, 166, 166, 182, 182, 193, 193, 201, 201, 213, 213, 230, 230, 232, 232, 251, 251, 255, 255, 340, 340, 353, 353, 367, 367, 368, 368, 381, 381, 399, 399, 462, 462, 466, 466, 467, 467, 481, 481, 546, 546, 567, 567, 570, 570, 572, 572, 619, 619, 638, 638, 860, 860, 860, 860, 896, 896, 903, 903, 907, 907, 933, 933, 966, 966, 990, 990], "q = (1/2, 1/2, 0)": [74, 74, 74, 74, 87, 87, 87, 87, 130, 130, 130, 130, 153, 153, 153, 153, 159, 159, 159, 159, 184, 184, 184, 184, 208, 208, 208, 208, 230, 230, 230, 230, 256, 256, 256, 256, 347, 347, 347, 347, 367, 367, 367, 367, 390, 390, 390, 390, 466, 466, 466, 466, 471, 471, 471, 471, 557, 557, 557, 557, 572, 572, 572, 572, 628, 628, 628, 628, 860, 860, 860, 860, 897, 897, 897, 897, 919, 919, 919, 919, 981, 981, 981, 981], "q = (0, 0, 1/2)": [80, 80, 82, 82, 89, 89, 106, 106, 111, 111, 121, 121, 137, 137, 145, 145, 155, 155, 161, 161, 180, 180, 184, 184, 189, 189, 202, 202, 227, 227, 243, 243, 258, 258, 263, 263, 346, 346, 359, 359, 383, 383, 389, 389, 394, 394, 395, 395, 443, 443, 458, 458, 465, 465, 475, 475, 537, 537, 579, 579, 583, 583, 588, 588, 589, 589, 617, 617, 862, 862, 864, 864, 908, 908, 921, 921, 922, 922, 931, 931, 959, 959, 984, 984], "q = (0, 1/2, 1/2)": [82, 82, 93, 93, 96, 96, 113, 113, 117, 117, 124, 124, 146, 146, 147, 147, 148, 148, 153, 153, 181, 181, 190, 190, 205, 205, 214, 214, 215, 215, 231, 231, 250, 250, 260, 260, 346, 346, 361, 361, 379, 379, 383, 383, 394, 394, 395, 395, 446, 446, 457, 457, 463, 463, 465, 465, 543, 543, 561, 561, 589, 589, 597, 597, 608, 608, 614, 614, 862, 862, 862, 862, 907, 907, 908, 908, 936, 936, 946, 946, 950, 950, 971, 971], "q = (1/2, 0, 1/2)": [84, 84, 88, 88, 100, 100, 102, 102, 111, 111, 120, 120, 136, 136, 142, 142, 156, 156, 157, 157, 180, 180, 181, 181, 189, 189, 198, 198, 234, 234, 234, 234, 263, 263, 265, 265, 354, 354, 356, 356, 383, 383, 390, 390, 391, 391, 395, 395, 445, 445, 455, 455, 466, 466, 475, 475, 537, 537, 577, 577, 583, 583, 588, 588, 590, 590, 617, 617, 862, 862, 863, 863, 910, 910, 921, 921, 922, 922, 930, 930, 961, 961, 985, 985], "q = (1/2, 1/2, 1/2)": [99, 99, 99, 99, 104, 104, 104, 104, 116, 116, 116, 116, 143, 143, 143, 143, 149, 149, 149, 149, 188, 188, 188, 188, 208, 208, 208, 208, 221, 221, 221, 221, 258, 258, 258, 258, 355, 355, 355, 355, 381, 381, 381, 381, 395, 395, 395, 395, 451, 451, 451, 451, 464, 464, 464, 464, 551, 551, 551, 551, 594, 594, 594, 594, 610, 610, 610, 610, 862, 862, 862, 862, 908, 908, 908, 908, 940, 940, 940, 940, 962, 962, 962, 962]}, "dispersion_cm-1": {"(ζ, 0, 0)": {"ζ = 0": [0, 0, 0, 68, 75, 82, 92, 108, 109, 110, 128, 129, 129, 132, 138, 153, 157, 158, 167, 168, 173, 178, 178, 187, 204, 209, 221, 222, 229, 232, 233, 250, 252, 256, 269, 282, 350, 354, 358, 366, 367, 378, 379, 380, 380, 383, 383, 395, 438, 454, 464, 466, 469, 474, 478, 502, 545, 546, 553, 561, 565, 570, 584, 584, 600, 603, 627, 629, 857, 858, 862, 862, 888, 895, 903, 906, 917, 919, 925, 932, 940, 947, 1026, 1029], "ζ = 1/4*": [21, 25, 42, 63, 72, 80, 91, 114, 115, 119, 122, 126, 130, 133, 141, 143, 153, 155, 167, 168, 173, 173, 179, 186, 205, 209, 220, 222, 232, 235, 235, 250, 251, 255, 271, 280, 351, 354, 359, 364, 369, 378, 378, 379, 381, 383, 384, 393, 439, 448, 467, 468, 473, 475, 477, 497, 543, 550, 552, 561, 565, 569, 584, 584, 600, 603, 628, 629, 857, 858, 862, 862, 889, 894, 904, 905, 917, 919, 926, 931, 941, 946, 1027, 1028], "ζ = 1/2": [40, 40, 50, 50, 87, 87, 93, 93, 120, 120, 128, 128, 133, 133, 137, 137, 149, 149, 167, 167, 172, 172, 182, 182, 207, 207, 219, 219, 237, 237, 245, 245, 252, 252, 275, 275, 353, 353, 361, 361, 374, 374, 378, 378, 382, 382, 389, 389, 442, 442, 468, 468, 476, 476, 486, 486, 545, 545, 558, 558, 567, 567, 584, 584, 601, 601, 628, 628, 858, 858, 862, 862, 891, 891, 905, 905, 918, 918, 928, 928, 943, 943, 1027, 1027]}, "(0, ζ, 0)": {"ζ = 0": [0, 0, 0, 68, 75, 82, 92, 106, 108, 110, 128, 129, 129, 133, 138, 153, 157, 158, 167, 173, 178, 178, 179, 187, 209, 217, 217, 221, 229, 232, 233, 248, 250, 252, 265, 269, 346, 350, 354, 358, 366, 367, 378, 380, 380, 383, 389, 403, 438, 454, 464, 466, 466, 469, 478, 502, 545, 548, 553, 561, 565, 570, 572, 584, 603, 627, 629, 644, 857, 858, 862, 862, 888, 895, 906, 912, 917, 925, 932, 940, 943, 947, 976, 1026], "ζ = 1/4*": [40, 41, 59, 83, 84, 88, 96, 103, 109, 115, 117, 137, 137, 137, 149, 152, 155, 155, 168, 171, 177, 177, 188, 192, 199, 215, 216, 219, 228, 231, 236, 243, 249, 251, 255, 264, 341, 346, 350, 359, 366, 368, 373, 374, 379, 384, 391, 403, 454, 457, 463, 465, 466, 469, 473, 498, 545, 547, 558, 565, 567, 570, 571, 580, 611, 625, 632, 642, 858, 859, 861, 862, 890, 897, 905, 906, 912, 916, 927, 940, 955, 963, 973, 1014], "ζ = 1/2": [74, 74, 78, 78, 82, 82, 88, 88, 130, 130, 133, 133, 140, 140, 151, 151, 160, 160, 166, 166, 182, 182, 193, 193, 201, 201, 213, 213, 230, 230, 232, 232, 251, 251, 255, 255, 340, 340, 353, 353, 367, 367, 368, 368, 381, 381, 399, 399, 462, 462, 466, 466, 467, 467, 481, 481, 546, 546, 567, 567, 570, 570, 572, 572, 619, 619, 638, 638, 860, 860, 860, 860, 896, 896, 903, 903, 907, 907, 933, 933, 966, 966, 990, 990]}, "(0, 0, ζ)": {"ζ = 0": [0, 0, 0, 68, 75, 82, 92, 106, 108, 110, 128, 129, 129, 132, 138, 155, 157, 158, 167, 168, 173, 178, 178, 187, 204, 209, 217, 224, 229, 233, 233, 248, 252, 265, 269, 277, 346, 350, 358, 358, 367, 378, 380, 380, 383, 383, 389, 392, 438, 454, 464, 466, 469, 471, 478, 502, 545, 546, 553, 561, 570, 572, 584, 584, 598, 603, 627, 629, 857, 859, 862, 862, 888, 903, 906, 912, 917, 925, 932, 940, 943, 947, 985, 1031], "ζ = 1/4*": [44, 49, 79, 85, 92, 94, 101, 104, 106, 111, 114, 123, 134, 135, 142, 150, 155, 157, 162, 164, 172, 176, 180, 189, 193, 199, 205, 218, 228, 230, 233, 250, 254, 264, 268, 272, 342, 351, 356, 373, 375, 376, 381, 386, 388, 390, 391, 391, 439, 449, 457, 466, 466, 472, 478, 486, 536, 539, 573, 574, 574, 577, 583, 584, 594, 595, 623, 625, 859, 860, 863, 864, 896, 907, 911, 912, 926, 927, 934, 938, 943, 954, 978, 1014], "ζ = 1/2": [80, 80, 82, 82, 89, 89, 106, 106, 111, 111, 121, 121, 137, 137, 145, 145, 155, 155, 161, 161, 180, 180, 184, 184, 189, 189, 202, 202, 227, 227, 243, 243, 258, 258, 263, 263, 346, 346, 359, 359, 383, 383, 389, 389, 394, 394, 395, 395, 443, 443, 458, 458, 465, 465, 475, 475, 537, 537, 579, 579, 583, 583, 588, 588, 589, 589, 617, 617, 862, 862, 864, 864, 908, 908, 921, 921, 922, 922, 931, 931, 959, 959, 984, 984]}}, "density_of_states": {"bin_width_cm-1": 100, "percent_of_modes": [7, 23, 13, 14, 10, 10, 4, 0, 6, 13, 1]}, "mean_frequency_cm-1": 426, "mean_frequency_by_element_cm-1": {"Zn": 188, "Si": 588, "O": 504}, "debye_temperature_of_the_mean_frequency_K": 816, "widest_gap_cm-1": 213, "branch_groups": [{"branches": 36, "range_cm-1": [0, 282], "kinetic_energy_percent": {"Zn": 58, "O": 35}}, {"branches": 12, "range_cm-1": [339, 403], "kinetic_energy_percent": {"O": 64, "Si": 20, "Zn": 17}}, {"branches": 8, "range_cm-1": [438, 502], "kinetic_energy_percent": {"O": 76, "Si": 17}}, {"branches": 12, "range_cm-1": [536, 644], "kinetic_energy_percent": {"O": 88}}, {"branches": 4, "range_cm-1": [857, 864], "kinetic_energy_percent": {"O": 99}}, {"branches": 12, "range_cm-1": [888, 1031], "kinetic_energy_percent": {"O": 59, "Si": 41}}], "zero_point_energy_meV_per_atom": 79.1, "vibrational_free_energy_meV_per_atom": {"50 K": 79, "100 K": 77, "200 K": 69, "298 K": 53, "600 K": -28, "1000 K": -189}, "vibrational_entropy_J_per_K_mol_atoms": {"50 K": 1.3, "100 K": 4.8, "200 K": 12.1, "298 K": 18.3, "600 K": 32.4, "1000 K": 44.3}, "isochoric_heat_capacity_J_per_K_mol_atoms": {"50 K": 3.0, "100 K": 7.5, "200 K": 13.7, "298 K": 17.5, "600 K": 22.3, "1000 K": 23.9}, "isochoric_specific_heat_at_298_K_J_per_g_K": 0.549, "mean_on_site_force_constant_N_per_m": {"Zn": 184, "Si": 736, "O": 306}, "rms_displacement_along_one_axis_at_298_K_Å": {"Zn": 0.086, "Si": 0.073, "O": 0.091}, "rms_displacement_along_one_axis_at_0_K_Å": {"Zn": 0.043, "Si": 0.042, "O": 0.056}, "rms_displacement_by_axis_at_298_K_Å": {"Zn": {"a": 0.091, "b": 0.081, "c": 0.086}, "Si": {"a": 0.072, "b": 0.074, "c": 0.071}, "O": {"a": 0.094, "b": 0.088, "c": 0.091}}}, "measured": ["Measured on Zn2SiO4 (willemite, R-3): Debye temperature 815 K (298 K, calorimetric, effective value from room-temperature heat capacity).", "Measured on Zn2SiO4 (willemite, R-3): Debye temperature 815 K (298 K, calorimetric, effective value from heat capacity at room temperature).", "Measured on Zn2SiO4 (willemite, R-3): heat capacity 121.3 J/(mol K) (298 K).", "Measured on Zn2SiO4 (willemite, R-3): heat capacity 123.3 J/(mol K), or 17.61 J/(K·mol of atoms) (298 K).", "Measured on Zn2SiO4 (willemite, R-3): heat capacity 123.3 J/(mol K) (298 K).", "Measured on Zn2SiO4 (willemite, R-3): standard entropy 31.4 cal/(mol K) (298 K).", "Measured on Zn2SiO4 (R-3): standard entropy 131.4 J/(mol K), or 18.77 J/(K·mol of atoms) (298.15 K, evaluated compilation).", "Measured on Zn2SiO4 (R-3): standard entropy 131 J/(mol K) (298 K)."], "ground_state": {"method": "r²SCAN", "program": "dft", "energy_above_hull_meV_per_atom": 14, "magnetic_order": "none"}, "notes_on_the_results": {"notes": ["The zone's boundary is listed only where a wave doubles the cell. The softest mode there has 61% of its kinetic energy on Zn, 27% on O and 12% on Si, and moves the atoms mostly along c.", "The remaining notes are on the crystal's structure and ground state.", "The crystal lies 14 meV per atom above another structure of this formula, a measured one (COD 9007627) in space group R-3."]}, "run_times": {"this_property": ["r²SCAN single point (28 atoms, 64 k-points): 42 s on 4 vCPUs (Intel Xeon).", "r²SCAN single point, 146 runs: from 8 s (28 atoms, 64 k-points) to 78 s (112 atoms, 16 k-points) on 16 vCPUs, summing to 77 min.", "r²SCAN DFPT permittivity and Born charges with their ground state (28 atoms, 36 k-points, further k-points of its own for the field's response): 27 s on 16 vCPUs (AMD EPYC).", "phonopy, phonon spectrum and thermal properties from given force constants (28 atoms): 5 s on 4 vCPUs (AMD EPYC).", "phonopy, phonon density of states from given force constants (28 atoms): 3 s on 4 vCPUs (AMD EPYC).", "phonopy, phonon dispersion from given force constants (28 atoms): 2 s on 4 vCPUs (AMD EPYC).", "Together these used 21 vCPU-hours."]}}